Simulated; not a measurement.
{"formula": "LiNbTe3O12", "space_group": "P2", "property": "relaxed structure and formation energy", "method": {"name": "r²SCAN", "program": "our DFT code", "known_error": "On oxides and halides in our tests, it missed measured formation enthalpies by 0.07 eV per atom and volumes by 1% on average. Its competing phases and elements may have used any of our builds. Put on one zero, their energies agreed within 0.13 meV per atom in nine of ten, but about one magnetic run in fifty ended in another state."}, "notes": ["A learned potential took the relaxation's first steps, and DFT finished it. No distortion of lower symmetry was looked for, except any that an order of spins or orbitals brings, so the crystal may be unstable against one.", "The values with spin–orbit coupling rest on a further run, with no atom moved. All the others leave it out. In our tests on six compounds, our DFT code and VASP differed by 0.01 eV per atom on average in the coupling's effect on the formation energy.", "The hull is built from a list of measured and predicted phases of these elements, in the same method. Most of those were relaxed by a learned potential and then loosely by DFT, which in a few left the potential's cell as it was.", "In our tests the cohesive energies of 22 transition metals missed by 0.4 eV per atom on average, and a compound carries its elements' errors in proportion.", "A label such as Te1 counts that element's sites, in the structure's order.", "The formation energy is relative to bcc Li, bcc Nb, trigonal Te and O₂ molecules.", "The relaxed crystal is itself among the listed phases, one from the Materials Project.", "The gap in r²SCAN is typically 20 to 30% too narrow, by our tests."], "structure": {"cell": {"a": 4.897, "b": 8.423, "c": 5.219, "beta": 91.99}, "sites": [["Li", "1a", 0, 0.0044, 0], ["Nb", "1d", 0.5, 0.0982, 0.5], ["Te", "1a", 0, 0.5943, 0], ["Te", "1b", 0, 0.7758, 0.5], ["Te", "1c", 0.5, 0.2855, 0], ["O", "2e", 0.2021, 0.767, 0.8271], ["O", "2e", 0.2097, 0.6142, 0.3206], ["O", "2e", 0.2339, 0.9378, 0.3818], ["O", "2e", 0.2506, 0.4468, 0.8642], ["O", "2e", 0.2836, 0.1239, 0.8209], ["O", "2e", 0.2999, 0.2648, 0.3004]], "relaxed_in": "r²SCAN", "before_relaxation": {"source": "a calculated one from the Materials Project", "space_group": "P2", "cell": {"a": 5.004, "b": 8.534, "c": 5.292, "beta": 91.02}, "sites": [["Li", "1a", 0, 0, 0], ["Nb", "1d", 0.5, 0.0967, 0.5], ["Te", "1a", 0, 0.5936, 0], ["Te", "1b", 0, 0.776, 0.5], ["Te", "1c", 0.5, 0.2855, 0], ["O", "2e", 0.2021, 0.7668, 0.8231], ["O", "2e", 0.2097, 0.6145, 0.3165], ["O", "2e", 0.2326, 0.9388, 0.3777], ["O", "2e", 0.251, 0.4458, 0.8619], ["O", "2e", 0.2853, 0.1231, 0.8235], ["O", "2e", 0.3017, 0.2658, 0.3044]]}}, "values": {"formation_energy_eV_per_atom": -1.463, "energy_above_hull_meV_per_atom": 33, "cohesive_energy_eV_per_atom": 4.34, "band_gap_eV": 2.56, "gap_is_direct": true, "least_direct_gap_eV": 2.56, "density_g_per_cm3": 5.21, "volume_Å3_per_atom": 12.66, "magnetic_order": "none", "formation_energy_with_spin_orbit_eV_per_atom": -1.451, "band_gap_with_spin_orbit_eV": 2.57, "least_direct_gap_with_spin_orbit_eV": 2.57, "dimensions_of_bonding": 3, "is_polar": true, "nearest_neighbours_Å": {"Te–O": 1.89, "Nb–O": 1.96, "Li–O": 1.98}, "neighbours": {"Li": "6 O (2 at 1.98, 2 at 2.33 and 2 at 2.42 Å, the nearest two 119° apart) [LiO₆ octahedron, uneven bonds, angles 69 to 119°]", "Nb": "6 O (2 at 1.96, 2 at 1.99 and 2 at 2.02 Å) [NbO₆ octahedron, angles 76 to 100°]", "Te1, Te2 and Te3": "6 O at 1.89 to 1.99 Å [TeO₆ octahedron, angles 79 to 98°]", "O1": "2 Te at 1.94 and 1.99 Å (100° apart) and 1 Li at 2.42 Å", "O2": "2 Te at 1.94 and 1.96 Å (102° apart)", "O3": "1 Te at 1.90 Å, 1 Nb at 1.96 Å (Te–O–Nb 143°) and 1 Li at 2.33 Å", "O4": "2 Te at 1.90 and 1.94 Å (137° apart)", "O5": "1 Te at 1.94 Å, 1 Li at 1.98 Å and 1 Nb at 2.02 Å", "O6": "1 Te at 1.89 Å and 1 Nb at 1.99 Å (Te–O–Nb 104°)"}, "shortest_distances_of_other_pairs_Å": {"Li–Nb": 3.6}, "lowest_mixture_of_other_formulas": [{"formula": "LiNbTeO6", "space_group": "R3", "share_of_atoms": 0.529, "formation_energy_eV_per_atom": -1.997, "structure_is_from": "our own calculations"}, {"formula": "TeO3", "space_group": "R-3c", "share_of_atoms": 0.471, "formation_energy_eV_per_atom": -0.932, "structure_is_from": "the Materials Project"}], "energy_above_that_mixture_meV_per_atom": 33}, "notes_on_the_results": {"notes": ["Through its 6 O, Li shares edges with 3 Te, and corners with 4 Nb and 2 Te. Through its 6 O, Nb shares edges with 2 Te, and corners with 4 Li and 2 Te. Through its 6 O, Te1 shares edges with 1 Li and 2 Te, and corners with 2 Te (Te–O–Te 137°). Through its 6 O, Te2 shares edges with 2 Li and 2 Te, and corners with 2 Nb. Through its 6 O, Te3 shares edges with 2 Nb, and corners with 2 Li and 2 Te (Te–O–Te 137°).", "Another structure of this formula, one from the Materials Project in space group P1, lies 27 meV per atom below the crystal. That structure has a formation energy of −1.490 eV per atom and 11.5 Å³ per atom, and is listed with 17 atoms in its primitive cell. On its own mesh of k-points, that structure's gap is 2.5 eV in r²SCAN.", "No moments survive from a start with parallel spins.", "The band gap is direct, at Γ."]}, "run_times": {"relaxation_and_ground_state": ["The learned potential PET-MAD, first guess at the structure, which DFT may not use (17 atoms): 17 s on 4 vCPUs (AMD EPYC).", "Our DFT code, r²SCAN single point, 2 runs (17 atoms): 22 s (36 k-points) and 37 s (48 k-points, spin-polarised) on 4 vCPUs (Intel Xeon).", "Our DFT code, r²SCAN single point (17 atoms, 180 k-points): 7 s on 16 vCPUs (AMD EPYC).", "Our DFT code, r²SCAN relaxation (17 atoms, 48 k-points, 7 steps): 6 s on 16 vCPUs (AMD EPYC).", "Our DFT code, r²SCAN single point with band energies (17 atoms, 48 k-points, bands at 100 k-points): 25 s on 16 vCPUs (Intel Xeon).", "Our DFT code, r²SCAN single point with band energies (17 atoms, 48 k-points, bands at 5 k-points): 28 s on 4 vCPUs (Intel Xeon).", "Our DFT code, r²SCAN+SOC single point with band energies (17 atoms, 36 k-points, bands at 12 k-points): 13 s on 16 vCPUs (Intel Xeon).", "Together these used 21 vCPU-minutes."]}}